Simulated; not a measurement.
{"formula": "CuGaTe4Cl4", "space_group": "P2_1/c", "property": "relaxed structure and formation energy", "method": {"name": "r²SCAN+rVV10", "program": "dft", "known_error": "On crystals of molecules or chains in our tests, it missed measured formation enthalpies by 0.07 eV per atom and volumes by 3% on average. Its competing phases and elements may have used any of our builds. Put on one zero, their energies agreed within 0.13 meV per atom in nine of ten, but about one magnetic run in fifty ended in another state."}, "notes": ["A learned potential took the relaxation's first steps, and DFT finished it. No distortion of lower symmetry was looked for, except any that an order of spins or orbitals brings, so the crystal may be unstable against one.", "The values with spin–orbit coupling rest on a further run, with no atom moved. All the others leave it out.", "The hull is built from a list of measured and predicted phases of these elements, in the same method. Most of those were relaxed by a learned potential and then loosely by DFT, which in a few left the potential's cell as it was.", "In our tests the cohesive energies of 22 transition metals missed by 0.4 eV per atom on average, and a compound carries its elements' errors in proportion.", "A label such as Te1 counts that element's sites, in the structure's order.", "The formation energy is relative to fcc Cu, α-Ga, trigonal Te and Cl₂ molecules.", "Our list of phases has no other structure of this formula, so none was compared.", "r²SCAN binds monovalent Cu in halides too weakly against divalent Cu and the metal, by 0.3 to 0.5 eV for each Cu atom in our tests against measurement. So it makes the real CuCl, CuBr and CuI unstable, and halides with less Cu too stable.", "r²SCAN+rVV10 puts Cu's and Ag's filled d levels too high, so such a compound's gap is typically 1 to 2 eV too narrow, and can close."], "values": {"formation_energy_eV_per_atom": -0.733, "energy_above_hull_meV_per_atom": 0, "cohesive_energy_eV_per_atom": 2.98, "band_gap_eV": 0.99, "gap_is_direct": false, "least_direct_gap_eV": 1.3, "density_g_per_cm3": 4.49, "volume_Å3_per_atom": 29.03, "magnetic_order": "none", "formation_energy_with_spin_orbit_eV_per_atom": -0.732, "band_gap_with_spin_orbit_eV": 0.96, "least_direct_gap_with_spin_orbit_eV": 1.18, "dimensions_of_bonding": 1, "is_polar": false, "nearest_neighbours_Å": {"Ga–Cl": 2.16, "Cu–Cl": 2.41, "Cu–Te": 2.53, "Te–Te": 2.71}, "neighbours": {"Cu": "1 Cl at 2.41 Å and 3 Te (1 at 2.53, 1 at 2.54 and 1 at 2.55 Å) [CuClTe₃ tetrahedron, angles 106 to 114°]", "Ga": "4 Cl at 2.16 to 2.26 Å [GaCl₄ tetrahedron, angles 104 to 114°]", "Te1, Te2 and Te3": "1 Cu at 2.53 to 2.55 Å and 2 Te at 2.71 to 2.92 Å", "Te4": "2 Te at 2.71 and 2.81 Å (98° apart)", "Cl1": "1 Ga at 2.26 Å and 1 Cu at 2.41 Å (Ga–Cl–Cu 104°)", "Cl2, Cl3 and Cl4": "1 Ga at 2.16 to 2.18 Å"}, "shortest_distances_of_other_pairs_Å": {"Cu–Ga": 3.69}, "lowest_mixture_of_other_formulas": [{"formula": "Ga2Te2Cl7", "space_group": "P2_1/c", "share_of_atoms": 0.55, "formation_energy_eV_per_atom": -1.122, "structure_is_from": "the Materials Project"}, {"formula": "CuTe2Cl", "space_group": "P2_1/c", "share_of_atoms": 0.2, "formation_energy_eV_per_atom": -0.372, "structure_is_from": "the Materials Project"}, {"formula": "Te", "share_of_atoms": 0.15}, {"formula": "CuTe", "space_group": "Pmmn", "share_of_atoms": 0.1, "formation_energy_eV_per_atom": -0.069, "structure_is_from": "the Materials Project"}], "energy_above_that_mixture_meV_per_atom": -35}, "structure": {"cell": {"a": 11.056, "b": 6.839, "c": 16.653, "beta": 112.78}, "sites": [["Cu", "4e", 0.0463, 0.2302, 0.3601], ["Ga", "4e", 0.3536, 0.2403, 0.0558], ["Te", "4e", 0.0214, 0.5882, 0.3913], ["Te", "4e", 0.1788, 0.1822, 0.2657], ["Te", "4e", 0.1807, 0.58, 0.2018], ["Te", "4e", 0.2347, 0.7432, 0.3602], ["Cl", "4e", 0.1666, 0.0829, 0.4998], ["Cl", "4e", 0.2891, 0.5469, 0.5808], ["Cl", "4e", 0.4305, 0.2428, 0.9542], ["Cl", "4e", 0.4844, 0.1273, 0.6754]], "relaxed_in": "r²SCAN+rVV10", "before_relaxation": {"source": "a calculated one from the Materials Cloud three-dimensional crystals database, as copied in the data set Massive Atomic Diversity", "space_group": "P2_1/c", "cell": {"a": 11.081, "b": 6.797, "c": 16.72, "beta": 112.52}, "sites": [["Cu", "4e", 0.0456, 0.2197, 0.3627], ["Ga", "4e", 0.3482, 0.2358, 0.0502], ["Te", "4e", 0.0186, 0.5815, 0.3893], ["Te", "4e", 0.1792, 0.1668, 0.2695], ["Te", "4e", 0.1798, 0.5675, 0.1999], ["Te", "4e", 0.2314, 0.741, 0.3564], ["Cl", "4e", 0.1672, 0.0742, 0.4985], ["Cl", "4e", 0.2744, 0.5496, 0.5719], ["Cl", "4e", 0.4238, 0.2358, 0.948], ["Cl", "4e", 0.485, 0.1433, 0.6699]]}}, "notes_on_the_results": {"notes": ["Through its 3 Te and 1 Cl, Cu shares a corner with 1 Ga. Through its 4 Cl, Ga shares a corner with 1 Cu.", "The strongest bonds, judged by their lengths, form chains, and the shortest contact between those is Te–Cl at 3.49 Å.", "No lower state came from starting with parallel or opposed spins.", "The band gap is indirect, from the zone-boundary point k = (0.5, 0, 0) to a point near k = (0, 0.3, 0). The least direct gap lies at a point near k = (0.44, 0, −0.63). Here k is in the reciprocal axes of the conventional cell."]}, "run_times": {"relaxation_and_ground_state": ["The learned potential PET-MAD, first guess at the structure, which DFT may not use (40 atoms): 11 s on 4 vCPUs (Intel Xeon).", "r²SCAN+rVV10 single point, 4 runs (40 atoms): from 9 s (9 k-points, light settings) to 58 s (8 k-points, spin-polarised) on 16 vCPUs, summing to 97 s.", "r²SCAN+rVV10 relaxation, 2 runs (40 atoms): 41 s (8 k-points, 10 steps) and 54 s (36 k-points, 4 steps) on 16 vCPUs.", "r²SCAN+rVV10 single point with band energies, 3 runs (40 atoms, 12 k-points): from 27 s (bands at 20 k-points) to 76 s (bands at 39 k-points) on 16 vCPUs, summing to 2.7 min.", "r²SCAN+rVV10+SOC single point with band energies (40 atoms, 9 k-points, bands at 16 k-points): 1.8 min on 16 vCPUs (AMD EPYC).", "Together these used 2.1 vCPU-hours."]}}